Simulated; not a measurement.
{"fragment": "CH3CH2CH2", "formula": "C3H7", "face": "Ti₅Si₃(0001)", "about": "Part of a network of reactions for the thermal atomic layer deposition of Ti5Si3 on itself. The slab was cut from the crystal at rev-vdW-DF2's lattice (a = 7.444, c = 5.105 Å), and is 7.7 Å thick, with its lowest 53% of atoms held and Si and Ti outermost. In rev-vdW-DF2 it had the lowest surface energy of 13 endings of 3 low-index faces that aren't polar, each in its smallest cell, at chemical potentials midway between those of the film's equilibria with its two neighbouring solids. It's a magnet in rev-vdW-DF2, with up to 0.3 μB on an atom, and the learned potentials that proposed its structures take no spin. In rev-vdW-DF2's tests of this slab with Cl, CO and an adatom, a finer k-mesh than the energies' moved an energy of adsorption by up to 0.005 eV (0.2%), and more held layers by 0.08 eV (3.8%), where the percentages are of those energies' mean size. The moments lie in the slab's held underside, and the calculated crystal has none. They vary by a few μB a cell with the method and the k-mesh, at little cost in energy. r²SCAN+rVV10 would make the clean slab a stronger magnet, and 10 meV an atom lower than without spin, but that state isn't used.", "method": "Plane-wave PAW DFT. rev-vdW-DF2 made the structures and vibrations, from starts that learned potentials proposed, and r²SCAN+rVV10, optB88-vdW and RPBE are single points on those structures. optB88-vdW is close kin to rev-vdW-DF2, so their agreement shows little, and RPBE has no dispersion, so it binds large fragments too weakly. A star marks what is adsorbed. Each fragment is alone in its cell on a clean face, where a film that grows is crowded and rough. Energies are electronic, with no zero-point energy unless they say so. The slab is Ti54Si36, with its lowest 48 atoms held, in a cell of 1.44 nm² by 25 Å, with a dipole correction. Its k-mesh is 2×2 shifted for structures and 3×3 shifted for energies, which are extrapolated from a Gaussian smearing of 0.2 eV. Each energy had a search for lower electronic states. rev-vdW-DF2's also tested for a magnet, and the other methods have spin only where it found one. Free molecules and solids were relaxed in rev-vdW-DF2 too, in cells and meshes of their own, and each method has one cutoff for them and the slab. Atoms count as bonded within 1.22 times the sum of their covalent radii plus 0.1 Å, and hollows of different stacking aren't told apart. Wavenumbers are with the slab held still, so by the reduced mass the stretch of a bond to one of its atoms is too low, by up to about half where that atom is much the lighter.", "search": "The learned potential PET-MAD relaxed 112 starts, which were made by docking it at random sites. It then tried 64 changes to the lowest. Another learned potential relaxed 144 more starts. DFT relaxed 2 of the proposed structures.", "known_errors": ["Against 9 binding energies of H, O and small molecules on Ru, Rh and Ir, derived from measurements, the mean absolute error was 0.33 eV (29% of the mean size) in rev-vdW-DF2, 0.49 (43%) in r²SCAN+rVV10, 0.33 (29%) in optB88-vdW and 0.29 (25%) in RPBE. In rev-vdW-DF2, all of them were too strong. RPBE's error is mostly that of NH₃ and two alkanes, which it binds too weakly or not at all. In rev-vdW-DF2, 7 differences between them of over 0.2 eV (0.61 on average) were 25% off, and 100% had the right sign. So rev-vdW-DF2 missed our pass mark (0.2 eV and 25%, with differences under 50% off and 85% right in sign). Trends between faces are barely tested. No measured case had a halogen, a precursor or a large ligand, or was on Mo or a compound.", "A random 75 early fragments were searched again, about three times as hard and from another seed. In rev-vdW-DF2 that found a state over 0.1 eV lower (3% of a mean formation energy) in 6 of them, by at most 0.8 eV. The larger ones among them had had about 50 to 65 starts on PET-MAD, where later ones have 112."], "first_starts_that_became_something_else_on_PET-MAD": {"CH3CHCH2* + H*": 4, "cyclo[CH2CH2CH2]* + H*": 1}, "formation_energy_eV": {"reaction": "3 CH4(g) → CH3CH2CH2* + 2.5 H2(g)", "rev-vdW-DF2": 0.3, "r²SCAN+rVV10": 0.43, "optB88-vdW": 0.35, "RPBE": 1.56, "range": "1.26 eV, 191% of their mean size (0.13 eV without RPBE)", "signs": "agree"}, "in_rev-vdW-DF2": {"bonded": "C to 3 Ti; H to 1 Ti (×3); C to 1 Ti", "bonds_to_the_slab_Å": {"C1–Ti(s)": [2.33, 2.39, 2.4], "H2–Ti(s)": [2.1], "H3–Ti(s)": [2.08], "C4–Ti(s)": [2.5], "H5–Ti(s)": [1.99]}, "own_bonds_Å": {"C1–C4": 1.54, "C4–H5": 1.14, "C4–C7": 1.53}, "bader_charge_e": -0.65, "bader_charges_e": {"C1": -0.51, "C4": -0.0, "C7": 0.03}, "work_function_eV": {"clean": 4.54, "with_it": 4.14}, "d_band_centre_of_the_bonded_atoms_when_clean_eV": 0.95, "moment_of_the_cell_μB": {"clean": 2.07, "with_it": 3.77}, "largest_move_of_a_slab_atom_Å": 0.14, "wavenumbers_cm-1": "82 99 162 221 249 282 379 482 657 729 855 1015 1026 1040 1181 1203 1273 1305 1321 1357 1437 1443 1520 2502 2601 2621 2938 2974 3007 3017", "structure_Å": "C1 0.00 0.00 1.42; H2 -0.97 0.45 1.78; H3 -0.11 -1.07 1.76; C4 1.09 0.62 2.32; H5 2.03 0.98 1.78; H6 0.71 1.54 2.78; C7 1.63 -0.34 3.38; H8 2.02 -1.26 2.92; H9 0.83 -0.61 4.09; H10 2.45 0.13 3.95; Ti(s) 0.00 -1.78 -0.20; Ti(s) -1.53 0.89 -0.20; Ti(s) 1.51 0.87 -0.14"}, "doubts": ["Some of these results are doubtful; see the notes after them."], "notes_on_the_results": {"doubts": ["It has no spin in r²SCAN+rVV10, which would make the slab a stronger magnet. Its energy includes rev-vdW-DF2's change with spin less the clean slab's, of -0.04 eV.", "It had the program's warning on its electronic state: unconfirmed state."]}, "run_times": ["a search for a fragment's poses with the learned potential PET-MAD (100 atoms): 882 s on 16 vCPUs (AMD EPYC).", "relaxations with a learned potential, and not DFT (100 atoms): 22 s on one shared H100.", "rev-vdW-DF2 relaxation of a slab, 3 runs (90 to 100 atoms): 360 to 2,854 s each on 16 vCPUs (AMD EPYC, Intel Xeon).", "rev-vdW-DF2 single point on a slab, with a search for lower electronic states, 5 runs (90 to 100 atoms): 38 to 9,352 s each on 16 vCPUs (AMD EPYC, Intel Xeon).", "r²SCAN+rVV10 single point on a slab, with a search for lower electronic states, 2 runs (90 to 100 atoms): 334 to 425 s each on 16 vCPUs (Intel Xeon).", "optB88-vdW single point on a slab, with a search for lower electronic states, 2 runs (90 to 100 atoms): 597 to 889 s each on 16 vCPUs (AMD EPYC).", "RPBE single point on a slab, with a search for lower electronic states, 2 runs (90 to 100 atoms): 1,175 to 1,434 s each on 16 vCPUs (AMD EPYC, Intel Xeon).", "rev-vdW-DF2 force constants of an adsorbate by finite differences in the DFT code, 2 runs (100 atoms): 1,231 to 1,529 s each on 16 vCPUs (AMD EPYC)."]}